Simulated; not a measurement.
{"formula": "RbPu2Br6", "space_group": "P-31m", "property": "magnetic ground state among collinear orders", "method": {"name": "r²SCAN+U (U = 1 eV on Pu)", "program": "dft", "known_error": "Our tests don't give its error for the magnetic order of a compound of Np or Pu, and it can choose the wrong order, or give one to a crystal that really has none."}, "notes": ["The moments are spins alone, and a site's is that within a sphere whose radius is about 0.4 of its atom's shortest bond.", "The values with spin–orbit coupling rest on a further run, with no atom moved and the spins started along c. All the others leave it out. A small change in an actinide's spin doesn't show that the coupling matters little.", "In our tests, r²SCAN+U put plutonium's dihalides, Pu₂Cl₅ and Pu₂Br₅ 40 to 110 meV per atom below mixtures of the metal and the trihalide. That is doubtful, since a study of the phase diagram of Pu and PuCl₃ found no lower chloride (Los Alamos report LADC-5728).", "The moments on plutonium are the spins alone, without the orbital moment, which opposes the spin and is usually as large or larger. The real moments on plutonium, and their order, may be quite different, or they may vanish. With five 5f electrons plutonium's real moment is about 1 μB at most, and with six it is zero, so a larger spin here doesn't mean a larger real moment."], "caution": "Some of these results are doubtful; see the notes after them.", "values": {"magnetic_order": "ferromagnetic", "kind_of_order_is_decided_in_this_method": false, "net_moment_μB_per_formula_unit": 11.0, "magnetisation_T": 0.34, "site_moments_μB": {"Pu": 5.21}, "with_spin_orbit": {"sizes_of_spin_moments_μB": {"Pu": 5.05}, "net_spin_moment_μB_per_formula_unit": 10.72}, "without_it_on_the_same_k_points": {"sizes_of_spin_moments_μB": {"Pu": 5.21}, "net_spin_moment_μB_per_formula_unit": 11.0}}, "structure": {"cell": {"a": 7.678, "c": 7.323}, "sites": [["Rb", "1a", 0, 0, 0], ["Pu", "2d", "1/3", "2/3", 0.5], ["Br", "6k", 0.3715, 0, 0.2687]], "relaxed_in": "r²SCAN+U (U = 1 eV on Pu)", "starting_structure": "a calculated one from the Alexandria database"}, "ground_state": {"method": "r²SCAN+U", "program": "dft", "energy_above_hull_meV_per_atom": 0}, "notes_on_the_results": {"notes": ["By their coarse meshes of k-points, the list's energies can be several meV off.", "The magnetic order is undecided, since the lowest states are too close to rank with confidence. One of them has opposed spins and no net moment, and the values are for another.", "This is the lowest state found from 13 collinear starts. The list's distances and energies, per Pu, are from rougher runs with fewer k-points, on the structure relaxed from parallel spins. With the full k-points, and relaxed only where that promised a gain, the best other state lies within 0.1 meV per Pu of it. The list leaves out further states, from +3.1 up.", "An order of the f orbitals strains the crystal by up to 1.7% and shifts atoms by up to 0.06 Å, which is averaged out in the structure that is given. Before that averaging, Pu has 6 Br (4 at 2.95 and 2 at 2.98 Å).", "The electrons with a U may settle in several states, and this is the lowest that a search found in this cell. The orbitals with a U have less symmetry than the starting structure, and the atoms were free to follow. An order of f orbitals can distort a crystal far more here than it really does. A run that starts from free atoms' orbitals, with high parallel spins, ends instead in a metal. That lies 28 meV per atom above the lowest state that a search of the orbitals finds, with both on a starting guess that a learned potential had relaxed and DFT hadn't."]}}